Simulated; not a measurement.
{"formula": "Sc2O(TeO3)2", "space_group": "C2/c", "property": "orbital make-up of the electronic states", "method": {"name": "r²SCAN, with Löwdin's projections of the states", "program": "our DFT code", "known_error": "In our tests on 61 crystals, our DFT code and VASP agreed within 0.05 eV on a centre and 1 point on a share nine times in ten, but another choice of orbitals often changes a share by 10 to 60% of itself, and typically moves a centre by 0.1 eV, or by 0.3 for an early metal's d and 0.7 for a metal's p."}, "notes": ["Our DFT code projects the states on free atoms' orbitals, made orthogonal by Löwdin's method, and our own script averages over energy, so counts and shares are approximate.", "A shell's centre is the mean energy of the middle 80% of its filled states, over all its element's atoms, and its marks are the means around their 10% and 90% points. Its count includes its share of the bonds, so a formally empty shell has one too.", "What a shell has below the lowest energy that is counted, as in the 2s bands of N, O and F, is left out, so its count can be short.", "Energies are from the valence-band top, and states are counted down to −12 eV, or −17 for Te 5s. A shell may have gaps between its marks, so its centre is a mean and needn't be a level. Weight in a distant band can pull a mark far out, and the centre too.", "The shares of the highest filled and the lowest empty state are means over any states that are degenerate with them. Those within 0.3 eV can differ, since a flatter band nearby can outweigh that state.", "The rest of the states lies in shells that aren't named, such as most elements' outer s, or in no orbital, as between the atoms. Most metals' empty p shells aren't projected on, so their neighbours' counts and shares take in part of that weight.", "The d shell of Sc is wide enough to take in part of the neighbours' states, so its weight in the filled states can be too high.", "These states are calculated without spin–orbit coupling, which would split Te 5p.", "The remaining notes are on the crystal's structure and ground state.", "The gap in r²SCAN is typically 20 to 30% too narrow, by our tests."], "structure": {"cell": {"a": 9.273, "b": 8.039, "c": 9.933, "beta": 115.13}, "sites": [["Sc", "8f", 0.131, 0.0734, 0.4396], ["Te", "8f", 0.2154, 0.2549, 0.8009], ["O", "4e", 0, 0.9455, 0.25], ["O", "8f", 0.0992, 0.118, 0.0732], ["O", "8f", 0.1942, 0.4296, 0.0786], ["O", "8f", 0.2209, 0.2846, 0.3563]], "relaxed_in": "r²SCAN", "starting_structure": "a calculated one from the Alexandria database"}, "values": {"filled_shells": {"Sc 3d": {"electrons_per_atom": 1.1, "centre_eV": -2.99, "lower_mark_eV": -5.5, "upper_mark_eV": -1.1}, "Te 5s": {"electrons_per_atom": 1.4, "centre_eV": -8.04, "lower_mark_eV": -9.8, "upper_mark_eV": -0.7}, "Te 5p": {"electrons_per_atom": 1.9, "centre_eV": -4.3, "lower_mark_eV": -5.5, "upper_mark_eV": -1.1}, "O 2p": {"electrons_per_atom": 5.0, "centre_eV": -2.61, "lower_mark_eV": -5.3, "upper_mark_eV": -0.7}}, "shares_within_0.3_eV_of_the_valence_band_top_percent": {"O 2p": 85, "Te 5s": 6, "Te 5p": 5, "Sc 3d": 2, "the rest": 2}, "shares_within_0.3_eV_of_the_conduction_band_bottom_percent": {"Te 5p": 40, "Sc 3d": 32, "O 2p": 13, "Te 5s": 1, "the rest": 13}, "shares_of_the_highest_filled_state_percent": {"O 2p": 85, "Te 5s": 7, "Te 5p": 3, "Sc 3d": 3, "the rest": 2}, "shares_of_the_lowest_empty_state_percent": {"Te 5p": 44, "Sc 3d": 25, "O 2p": 13, "Te 5s": 1, "the rest": 17}}, "ground_state": {"method": "r²SCAN", "program": "our DFT code", "energy_above_hull_meV_per_atom": 80, "magnetic_order": "none"}, "run_times": {"this_property": ["Our DFT code, r²SCAN single point with density of states (22 atoms, 5×5×5 k-mesh, 10×10×10 k-mesh for the density of states): 67 s on 16 vCPUs (AMD EPYC)."]}}